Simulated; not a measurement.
{"formula": "C3H4N4O2", "space_group": "P2_1/c", "property": "electric field gradients and quadrupole couplings", "method": {"name": "r²SCAN+rVV10", "program": "dft", "known_error": "In our tests on 74 crystals, 83 quadrupole couplings of various elements lay typically 10% from the measured ones, and within 25% four times in five, though small ones can be far off."}, "notes": ["The gradients are for atoms at rest. Vzz is the tensor's principal value of largest size. A coupling is the size of eQVzz/h, for the isotope's tabulated quadrupole moment Q (Stone, IAEA, INDC(NDS)-0833, 2021). A site's number counts its element's sites in the structure's order.", "Our tests had no ²H, and no ¹⁴N in a molecule. Where water or a CH₃, NH₃ or NH₄ group turns, a measured coupling is an average, and can be far smaller.", "The remaining notes are on the crystal's structure and ground state.", "In a crystal of molecules, the gap in r²SCAN+rVV10 was typically 35 to 45% narrower than by G₀W₀ in our tests."], "structure": {"cell": {"a": 7.06, "b": 7.139, "c": 9.953, "beta": 102.38}, "sites": [["C", "4e", 0.0447, 0.1156, 0.1968], ["C", "4e", 0.1654, 0.0925, 0.3403], ["C", "4e", 0.3552, 0.1886, 0.3647], ["H", "4e", 0.0844, 0.1445, 0.4147], ["H", "4e", 0.1871, 0.5575, 0.8605], ["H", "4e", 0.2119, 0.5805, 0.4067], ["H", "4e", 0.4168, 0.2437, 0.1641], ["O", "4e", 0.0989, 0.1929, 0.1031], ["O", "4e", 0.1305, 0.5432, 0.3145], ["N", "4e", 0.3801, 0.6801, 0.5362], ["N", "4e", 0.3826, 0.6717, 0.6659], ["N", "4e", 0.4528, 0.2461, 0.2709], ["N", "4e", 0.4603, 0.2341, 0.4874]], "relaxed_in": "r²SCAN+rVV10", "starting_structure": "a measured one from the Crystallography Open Database"}, "values": {"sites": {"C1": {"Vzz_1e21_V_per_m2": 3.68, "asymmetry": 0.76}, "C2": {"Vzz_1e21_V_per_m2": 1.53, "asymmetry": 0.7}, "C3": {"Vzz_1e21_V_per_m2": -2.29, "asymmetry": 0.62}, "H1": {"Vzz_1e21_V_per_m2": 2.6, "asymmetry": 0.05, "isotope": "2H", "quadrupole_coupling_size_MHz": 0.18, "highest_NQR_line_MHz": 0.137}, "H2": {"Vzz_1e21_V_per_m2": 2.72, "asymmetry": 0.07, "isotope": "2H", "quadrupole_coupling_size_MHz": 0.188, "highest_NQR_line_MHz": 0.144}, "H3": {"Vzz_1e21_V_per_m2": 2.46, "asymmetry": 0.15, "isotope": "2H", "quadrupole_coupling_size_MHz": 0.17, "highest_NQR_line_MHz": 0.134}, "H4": {"Vzz_1e21_V_per_m2": 2.48, "asymmetry": 0.11, "isotope": "2H", "quadrupole_coupling_size_MHz": 0.172, "highest_NQR_line_MHz": 0.133}, "O1": {"Vzz_1e21_V_per_m2": -14.8, "asymmetry": 0.06, "isotope": "17O", "quadrupole_coupling_size_MHz": 9.13, "highest_NQR_line_MHz": 2.74}, "O2": {"Vzz_1e21_V_per_m2": 12.5, "asymmetry": 0.32, "isotope": "17O", "quadrupole_coupling_size_MHz": 7.76, "highest_NQR_line_MHz": 2.28}, "N1": {"Vzz_1e21_V_per_m2": -8.33, "asymmetry": 0.58, "Vzz_axis": "at 54° to its shortest bond (to N)", "isotope": "14N", "quadrupole_coupling_size_MHz": 4.11, "highest_NQR_line_MHz": 3.68}, "N2": {"Vzz_1e21_V_per_m2": -9.03, "asymmetry": 0.58, "Vzz_axis": "at 47° to its shortest bond (to N)", "isotope": "14N", "quadrupole_coupling_size_MHz": 4.47, "highest_NQR_line_MHz": 3.99}, "N3": {"Vzz_1e21_V_per_m2": 5.11, "asymmetry": 0.52, "Vzz_axis": "at 79° to the line to its nearest atom, an H", "isotope": "14N", "quadrupole_coupling_size_MHz": 2.52, "highest_NQR_line_MHz": 2.22}, "N4": {"Vzz_1e21_V_per_m2": -8.03, "asymmetry": 0.6, "Vzz_axis": "at 41° to its shortest bond (to C)", "isotope": "14N", "quadrupole_coupling_size_MHz": 3.97, "highest_NQR_line_MHz": 3.57}}}, "ground_state": {"method": "r²SCAN+rVV10", "program": "dft", "energy_above_hull_meV_per_atom": 247, "magnetic_order": "none"}, "notes_on_the_results": {"notes": ["By Löwdin's projections, N1's p orbital along the axis of Vzz holds 1.45 electrons, and the two across it 1.08 each on average; N2's p orbital along the axis of Vzz holds 1.48 electrons, and the two across it 1.05 each on average; N4's p orbital along the axis of Vzz holds 1.52 electrons, and the two across it 1.13 each on average. These counts move charge from anions to cations, so they compare only between sites with like neighbours, and to about 0.03 electron. In our tests such counts followed large changes of a gradient, but not always those of about 10%.", "The remaining notes are on the crystal's structure and ground state.", "Its volume ends 5% smaller than in the measured structure from which it began. The calculation leaves out thermal and zero-point expansion."]}, "run_times": {"this_property": ["r²SCAN+rVV10 single point with electric field gradients (52 atoms, 90 k-points): 18 s on 16 vCPUs (AMD EPYC).", "r²SCAN+rVV10 single point (52 atoms, 90 k-points): 26 s on 16 vCPUs (AMD EPYC).", "Together these used 12 vCPU-minutes."]}}